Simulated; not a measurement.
{"formula": "Ti5Ta2Rh", "space_group": "Fmm2", "property": "relaxed structure and formation energy", "method": {"name": "r²SCAN", "program": "dft", "known_error": "On alloys and other crystals with few anions or none in our tests, it missed measured formation enthalpies by 0.05 eV per atom and volumes by 1.5% on average. Its competing phases and elements may have used any of our builds. Put on one zero, their energies agreed within 0.13 meV per atom in nine of ten, but about one magnetic run in fifty ended in another state."}, "notes": ["A learned potential took the relaxation's first steps, and DFT finished it. No distortion of lower symmetry was looked for, except any that an order of spins or orbitals brings, so the crystal may be unstable against one.", "The values with spin–orbit coupling rest on a further run, with no atom moved. All the others leave it out.", "The hull is built from a list of measured and predicted phases of these elements, in the same method. Most of those were relaxed by a learned potential and then loosely by DFT, which in a few left the potential's cell as it was.", "In our tests the cohesive energies of 22 transition metals missed by 0.4 eV per atom on average, and a compound carries its elements' errors in proportion.", "The states at the Fermi level are averaged over about 0.1 eV.", "A label such as Ti1 counts that element's sites, in the structure's order.", "The formation energy is relative to ω-Ti (lower in r²SCAN than its usual form), bcc Ta and fcc Rh.", "Our list of phases has no other structure of this formula, so none was compared."], "structure": {"cell": {"a": 6.464, "b": 8.964, "c": 9.154}, "sites": [["Ti", "4a", 0, 0, 0], ["Ti", "8b", 0.25, 0.25, 0.0317], ["Ti", "8d", 0.2383, 0, 0.2722], ["Ta", "8c", 0, 0.2365, 0.7868], ["Rh", "4a", 0, 0, 0.5258]], "relaxed_in": "r²SCAN", "before_relaxation": {"source": "a calculated one from the Alexandria database", "space_group": "Fmm2", "cell": {"a": 6.487, "b": 9.014, "c": 9.167}, "sites": [["Ti", "4a", 0, 0, 0], ["Ti", "8b", 0.25, 0.25, 0.0316], ["Ti", "8d", 0.2383, 0, 0.2712], ["Ta", "8c", 0, 0.2369, 0.7867], ["Rh", "4a", 0, 0, 0.5257]]}}, "values": {"formation_energy_eV_per_atom": -0.131, "energy_above_hull_meV_per_atom": 122, "cohesive_energy_eV_per_atom": 5.73, "band_gap_eV": 0.0, "states_at_fermi_level_per_eV_per_atom": 1.28, "unenhanced_sommerfeld_coefficient_mJ_per_K2_per_mol_of_atoms": 3.02, "density_g_per_cm3": 8.82, "volume_Å3_per_atom": 16.58, "magnetic_order": "none", "formation_energy_with_spin_orbit_eV_per_atom": -0.136, "band_gap_with_spin_orbit_eV": 0.0, "states_at_fermi_level_with_spin_orbit_per_eV_per_atom": 1.26, "dimensions_of_bonding": 3, "is_polar": true, "nearest_neighbours_Å": {"Ti–Ti": 2.68, "Ti–Ta": 2.72, "Ti–Rh": 2.76}, "neighbours": {"Ti1": "8 Ti (2 at 2.68, 4 at 2.78 and 2 at 2.93 Å), 4 Ta (2 at 2.88 and 2 at 3.53 Å) and 2 Rh at 3.24 Å", "Ti2": "2 Rh at 2.76 Å, 4 Ta (2 at 2.77 and 2 at 2.84 Å) and 8 Ti (2 at 2.78 and 6 at 3.14 to 3.27 Å)", "Ti3": "8 Ti at 2.68 to 3.38 Å, 4 Ta (2 at 2.72 and 2 at 2.82 Å) and 2 Rh at 2.79 and 2.82 Å", "Ta": "10 Ti (9 at 2.72 to 2.88 and 1 at 3.53 Å), 2 Rh at 3.19 and 3.22 Å and 2 Ta at 3.24 Å", "Rh": "10 Ti (8 at 2.76 to 2.82 and 2 at 3.24 Å) and 4 Ta (2 at 3.19 and 2 at 3.22 Å)"}, "lowest_mixture_of_other_formulas": [{"formula": "Ti2Rh", "space_group": "I4/mmm", "share_of_atoms": 0.375, "formation_energy_eV_per_atom": -0.667, "structure_is_from": "the Materials Project"}, {"formula": "Ti", "share_of_atoms": 0.375}, {"formula": "Ta", "space_group": "P-42_1m", "share_of_atoms": 0.25, "formation_energy_eV_per_atom": -0.01, "lies_below_the_elements_reference": true, "structure_is_from": "the Materials Project"}], "energy_above_that_mixture_meV_per_atom": 122}, "notes_on_the_results": {"notes": ["No lower state came from starting with parallel or opposed spins."]}, "run_times": {"relaxation_and_ground_state": ["The learned potential PET-MAD, first guess at the structure, which DFT may not use (8 atoms): 18 s on 4 vCPUs (AMD EPYC).", "r²SCAN single point, 15 runs (8 atoms): from 17 s (256 k-points, light settings) to 59 s (256 k-points, spin-polarised, light settings) on 4 vCPUs (Intel Xeon), summing to 12 min.", "r²SCAN single point, 5 runs (spin-polarised, light settings): from 12 s to 50 s (both of those: 16 atoms, 128 k-points) on 16 vCPUs, summing to 2.1 min.", "r²SCAN relaxation, 2 runs (8 atoms): 14 s (9×9×9 k-mesh, 6 steps) and 22 s (256 k-points, 7 steps) on 16 vCPUs.", "r²SCAN single point with band energies (8 atoms, 7×7×7 k-mesh, bands at 280 k-points): 12 s on 16 vCPUs (AMD EPYC).", "r²SCAN single point with density of states (8 atoms, 6×6×6 k-mesh, 12×12×12 k-mesh for the density of states): 9 s on 16 vCPUs (AMD EPYC).", "r²SCAN+SOC single point with density of states (8 atoms, 6×6×6 k-mesh, 12×12×12 k-mesh for the density of states): 30 s on 16 vCPUs (AMD EPYC).", "Together these used 1.7 vCPU-hours."]}}